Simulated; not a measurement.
{"material": "Ir(001) on MoC(10−11) (tungsten carbide structure)", "family": "metal films on ceramics with which they would react", "design": {"metal": "Ir(001)", "substrate": "MoC(10-11)"}, "interface": "Ir(001) on MoC(10−11) (tungsten carbide structure)", "metal_structure": "fcc", "model": "A clean film on a clean face, at 0 K. It is strained to a common cell with at least six of its atoms to a layer, and never to a smaller one or a multiple of that, even where the two lattices match, so it usually meets the face at many different sites. The work of adhesion is the work to part them, or twice the metal's surface energy if that is less. The contact angle follows from it by the Young–Dupré equation.", "method": "r²SCAN+rVV10 with PAW at 450 eV, in the DFT code. The learned potential PET-MAD searched for the face's reconstruction and the film's placing, and DFT relaxed the lowest that it found, with the ceramic's lower half held and the film's outer layers rigid. There is no dipole correction. Each material's crystal and surface energy, and an insulator's band edges, were calculated once beforehand, and aren't among this design's timed runs.", "check_against_measurements": {"summary": "This method failed its check. On 45 pairs that would react, changes in the work of adhesion were 1.3 J/m² from those of liquid drops, mostly read at second hand, where 0.45 was allowed and predicting none gives 0.94. Under half of the large changes had the right sign. The drops' works were divided by 0.78, for temperature. A real drop lies on the products of its reaction, while this film lies on the unreacted crystal. The angle was not scored, and the height and any barrier are unchecked.", "properties": {}}, "work_of_adhesion_J_per_m2": 5.78, "work_to_part_J_per_m2": 5.78, "work_to_part_before_sides_relax_J_per_m2": 6.27, "work_to_part_by_PET_MAD_J_per_m2": 4.52, "given_back_as_sides_relax_J_per_m2": {"film": 0.39, "ceramic": 0.1}, "contact_angle_degrees": 51, "metal_surface_energy_J_per_m2": 3.55, "ceramic_surface_energy_mean_of_both_faces_J_per_m2": 3.87, "first_layer_above_highest_ceramic_atom_angstrom": 2.01, "first_layer_to_nearest_ceramic_atom": {"Ir–C": {"least_angstrom": 2.13, "mean_angstrom": 2.54, "film_atoms": 12, "film_atoms_near_the_least": 6, "near_means_within_angstrom": 0.35}, "Ir–Mo": {"least_angstrom": 2.51, "mean_angstrom": 2.59, "film_atoms": 12, "film_atoms_near_the_least": 12, "near_means_within_angstrom": 0.35}}, "in_the_top_angstrom_of_a_cell_of_the_bare_face": "1 Mo and 1 C", "area_angstrom2": 87.8, "film_principal_strains": [0.0041, -0.009], "angle_as_laid_between_film_shortest_in_plane_bond_and_face_shortest_repeat_degrees": 20.4, "k_mesh": [3, 3, 1], "crystals": ["MoC is indexed in P-6m2, with a = 2.906 Å, c = 2.815 Å, as DFT relaxed it. It started from the Materials Project's entry mp-2305, which PET-MAD relaxed first."], "structure_relaxed_by_PET_MAD": {"cell_angstrom": [[-6.004, -5.424, 0.0], [7.177, -8.136, 0.0], [0.0, 0.0, 26.558]], "elements": ["C", "C", "C", "C", "C", "C", "C", "C", "Mo", "Mo", "Mo", "Mo", "Mo", "Mo", "Mo", "Mo", "C", "C", "C", "C", "C", "C", "C", "C", "Mo", "Mo", "Mo", "Mo", "Mo", "Mo", "Mo", "Mo", "C", "C", "C", "C", "C", "C", "C", "C", "Mo", "Mo", "Mo", "Mo", "Mo", "Mo", "Mo", "Mo", "C", "C", "C", "C", "C", "C", "C", "C", "Mo", "Mo", "Mo", "Mo", "Mo", "Mo", "Mo", "Mo", "C", "C", "C", "C", "C", "C", "C", "C", "Mo", "Mo", "Mo", "Mo", "Mo", "Mo", "Mo", "Mo", "Ir", "Ir", "Ir", "Ir", "Ir", "Ir", "Ir", "Ir", "Ir", "Ir", "Ir", "Ir", "Ir", "Ir", "Ir", "Ir", "Ir", "Ir", "Ir", "Ir", "Ir", "Ir", "Ir", "Ir", "Ir", "Ir", "Ir", "Ir", "Ir", "Ir", "Ir", "Ir", "Ir", "Ir", "Ir", "Ir", "Ir", "Ir", "Ir", "Ir", "Ir", "Ir", "Ir", "Ir", "Ir", "Ir", "Ir", "Ir"], "positions_angstrom": [[3.091, -5.038, 5.5], [0.089, -7.75, 5.5], [2.048, -2.326, 5.5], [-0.954, -5.038, 5.5], [-5.0, -5.038, 5.5], [-1.998, -2.326, 5.5], [1.133, -10.462, 5.5], [4.135, -7.75, 5.5], [-0.745, -9.628, 5.746], [2.257, -6.916, 5.746], [-1.789, -6.916, 5.746], [1.213, -4.204, 5.746], [-2.832, -4.204, 5.746], [0.17, -1.492, 5.746], [3.301, -9.628, 5.746], [0.298, -12.34, 5.746], [-1.738, -8.454, 7.317], [1.264, -5.742, 7.317], [-2.782, -5.742, 7.317], [0.22, -3.03, 7.317], [3.351, -11.166, 7.317], [6.353, -8.454, 7.317], [2.307, -8.454, 7.317], [-0.695, -11.166, 7.317], [3.265, -4.971, 7.6], [0.263, -7.683, 7.6], [-3.783, -7.683, 7.6], [-0.781, -4.971, 7.6], [-4.826, -4.971, 7.6], [-1.824, -2.259, 7.6], [1.307, -10.396, 7.6], [4.309, -7.683, 7.6], [2.28, -3.793, 9.179], [-0.722, -6.505, 9.179], [-4.767, -6.505, 9.179], [-1.765, -3.793, 9.179], [1.366, -11.929, 9.179], [4.368, -9.217, 9.179], [0.322, -9.217, 9.179], [3.324, -6.505, 9.179], [-1.683, -8.433, 9.496], [1.315, -5.721, 9.49], [-2.736, -5.72, 9.491], [0.275, -3.008, 9.494], [3.4, -11.148, 9.499], [6.403, -8.43, 9.501], [2.358, -8.434, 9.499], [-0.64, -11.146, 9.499], [-1.603, -9.966, 11.067], [1.384, -7.24, 11.045], [-2.659, -7.233, 11.05], [0.349, -4.54, 11.044], [-3.713, -4.536, 11.039], [-0.697, -1.82, 11.066], [2.436, -9.972, 11.076], [5.432, -7.238, 11.05], [2.381, -3.76, 11.375], [-0.647, -6.456, 11.37], [-4.694, -6.452, 11.385], [-1.675, -3.766, 11.38], [1.44, -11.897, 11.418], [4.453, -9.178, 11.381], [0.419, -9.184, 11.389], [3.396, -6.463, 11.383], [2.451, -5.286, 12.899], [-0.614, -7.981, 12.972], [1.385, -2.558, 12.966], [-1.599, -5.291, 12.904], [-5.714, -5.299, 13.026], [-2.641, -2.568, 12.997], [0.496, -10.69, 13.023], [3.404, -8.001, 12.982], [-1.498, -9.952, 13.251], [1.411, -7.244, 13.213], [-2.606, -7.246, 13.214], [0.463, -4.52, 13.226], [-3.605, -4.528, 13.202], [-0.618, -1.856, 13.228], [2.551, -9.978, 13.247], [5.448, -7.261, 13.213], [-2.972, -13.438, 15.119], [-4.903, -11.378, 15.407], [-6.699, -9.371, 15.409], [-1.314, -15.542, 15.123], [-1.097, -11.6, 15.436], [-2.9, -9.612, 15.349], [-4.646, -7.658, 15.072], [0.814, -13.659, 15.181], [-5.157, -15.302, 15.173], [-6.802, -13.226, 15.091], [-8.707, -11.17, 15.342], [-3.307, -17.252, 15.427], [-3.2, -15.304, 17.201], [-4.991, -13.36, 17.191], [-6.805, -11.311, 17.222], [-8.607, -9.206, 17.256], [-1.182, -13.574, 17.201], [-3.011, -11.523, 17.233], [-4.824, -9.437, 17.259], [-6.573, -7.408, 17.183], [0.788, -11.716, 17.247], [-1.007, -9.656, 17.239], [-2.795, -7.69, 17.202], [-4.569, -5.648, 17.225], [-3.104, -13.421, 19.141], [-4.898, -11.387, 19.141], [-6.692, -9.353, 19.141], [-1.31, -15.455, 19.141], [-1.103, -11.613, 19.141], [-2.897, -9.579, 19.141], [-4.691, -7.545, 19.141], [0.692, -13.647, 19.141], [-5.106, -15.229, 19.141], [-6.9, -13.195, 19.141], [-8.694, -11.161, 19.141], [-3.311, -17.263, 19.141], [-3.208, -15.342, 21.058], [-5.002, -13.308, 21.058], [-6.796, -11.274, 21.058], [-8.59, -9.24, 21.058], [-1.206, -13.534, 21.058], [-3.0, -11.5, 21.058], [-4.795, -9.466, 21.058], [-6.589, -7.432, 21.058], [0.795, -11.726, 21.058], [-0.999, -9.692, 21.058], [-2.793, -7.658, 21.058], [-4.587, -5.624, 21.058]]}, "structure_relaxed_by_DFT": {"cell_angstrom": [[-6.004, -5.424, 0.0], [7.177, -8.136, 0.0], [0.0, 0.0, 26.558]], "elements": ["C", "C", "C", "C", "C", "C", "C", "C", "Mo", "Mo", "Mo", "Mo", "Mo", "Mo", "Mo", "Mo", "C", "C", "C", "C", "C", "C", "C", "C", "Mo", "Mo", "Mo", "Mo", "Mo", "Mo", "Mo", "Mo", "C", "C", "C", "C", "C", "C", "C", "C", "Mo", "Mo", "Mo", "Mo", "Mo", "Mo", "Mo", "Mo", "C", "C", "C", "C", "C", "C", "C", "C", "Mo", "Mo", "Mo", "Mo", "Mo", "Mo", "Mo", "Mo", "C", "C", "C", "C", "C", "C", "C", "C", "Mo", "Mo", "Mo", "Mo", "Mo", "Mo", "Mo", "Mo", "Ir", "Ir", "Ir", "Ir", "Ir", "Ir", "Ir", "Ir", "Ir", "Ir", "Ir", "Ir", "Ir", "Ir", "Ir", "Ir", "Ir", "Ir", "Ir", "Ir", "Ir", "Ir", "Ir", "Ir", "Ir", "Ir", "Ir", "Ir", "Ir", "Ir", "Ir", "Ir", "Ir", "Ir", "Ir", "Ir", "Ir", "Ir", "Ir", "Ir", "Ir", "Ir", "Ir", "Ir", "Ir", "Ir", "Ir", "Ir"], "positions_angstrom": [[3.091, -5.038, 5.5], [0.089, -7.75, 5.5], [2.048, -2.326, 5.5], [-0.954, -5.038, 5.5], [-5.0, -5.038, 5.5], [-1.998, -2.326, 5.5], [1.133, -10.462, 5.5], [4.135, -7.75, 5.5], [-0.745, -9.628, 5.746], [2.257, -6.916, 5.746], [-1.789, -6.916, 5.746], [1.213, -4.204, 5.746], [-2.832, -4.204, 5.746], [0.17, -1.492, 5.746], [3.301, -9.628, 5.746], [0.298, -12.34, 5.746], [-1.738, -8.454, 7.317], [1.264, -5.742, 7.317], [-2.782, -5.742, 7.317], [0.22, -3.03, 7.317], [3.351, -11.166, 7.317], [6.353, -8.454, 7.317], [2.307, -8.454, 7.317], [-0.695, -11.166, 7.317], [3.265, -4.971, 7.6], [0.263, -7.683, 7.6], [-3.783, -7.683, 7.6], [-0.781, -4.971, 7.6], [-4.826, -4.971, 7.6], [-1.824, -2.259, 7.6], [1.307, -10.396, 7.6], [4.309, -7.683, 7.6], [2.28, -3.793, 9.179], [-0.722, -6.505, 9.179], [-4.767, -6.505, 9.179], [-1.765, -3.793, 9.179], [1.366, -11.929, 9.179], [4.368, -9.217, 9.179], [0.322, -9.217, 9.179], [3.324, -6.505, 9.179], [-1.684, -8.432, 9.491], [1.31, -5.721, 9.486], [-2.736, -5.719, 9.488], [0.27, -3.01, 9.492], [3.4, -11.146, 9.492], [6.404, -8.43, 9.491], [2.36, -8.432, 9.492], [-0.645, -11.145, 9.489], [-1.625, -9.969, 11.06], [1.354, -7.245, 11.049], [-2.69, -7.246, 11.056], [0.323, -4.545, 11.054], [-3.735, -4.54, 11.049], [-0.721, -1.832, 11.064], [2.415, -9.972, 11.066], [5.404, -7.243, 11.046], [2.356, -3.772, 11.358], [-0.671, -6.466, 11.37], [-4.714, -6.468, 11.369], [-1.702, -3.775, 11.379], [1.415, -11.901, 11.394], [4.434, -9.189, 11.362], [0.398, -9.193, 11.364], [3.373, -6.466, 11.375], [2.416, -5.284, 12.903], [-0.641, -8.004, 12.963], [1.346, -2.582, 12.962], [-1.67, -5.32, 12.932], [-5.758, -5.328, 13.013], [-2.672, -2.572, 12.987], [0.478, -10.686, 13.006], [3.378, -8.019, 12.975], [-1.512, -9.951, 13.222], [1.383, -7.261, 13.197], [-2.641, -7.281, 13.201], [0.441, -4.523, 13.208], [-3.654, -4.531, 13.192], [-0.645, -1.867, 13.21], [2.526, -9.972, 13.217], [5.423, -7.26, 13.189], [-3.014, -13.462, 15.092], [-4.951, -11.403, 15.383], [-6.706, -9.379, 15.382], [-1.352, -15.578, 15.095], [-1.134, -11.633, 15.412], [-2.94, -9.644, 15.298], [-4.674, -7.663, 15.071], [0.772, -13.65, 15.138], [-5.191, -15.344, 15.139], [-6.838, -13.274, 15.075], [-8.719, -11.17, 15.279], [-3.325, -17.277, 15.414], [-3.225, -15.332, 17.148], [-5.026, -13.374, 17.151], [-6.824, -11.315, 17.186], [-8.615, -9.228, 17.2], [-1.216, -13.588, 17.161], [-3.038, -11.54, 17.181], [-4.826, -9.456, 17.205], [-6.597, -7.435, 17.134], [0.766, -11.736, 17.189], [-1.025, -9.687, 17.181], [-2.812, -7.706, 17.142], [-4.586, -5.66, 17.178], [-3.127, -13.442, 19.09], [-4.921, -11.408, 19.09], [-6.715, -9.374, 19.09], [-1.333, -15.476, 19.09], [-1.125, -11.634, 19.09], [-2.92, -9.6, 19.09], [-4.714, -7.566, 19.09], [0.669, -13.668, 19.09], [-5.128, -15.25, 19.09], [-6.922, -13.216, 19.09], [-8.716, -11.182, 19.09], [-3.334, -17.284, 19.09], [-3.23, -15.363, 21.007], [-5.025, -13.329, 21.007], [-6.819, -11.295, 21.007], [-8.613, -9.261, 21.007], [-1.229, -13.555, 21.007], [-3.023, -11.521, 21.007], [-4.817, -9.487, 21.007], [-6.612, -7.453, 21.007], [0.772, -11.747, 21.007], [-1.022, -9.713, 21.007], [-2.816, -7.679, 21.007], [-4.61, -5.645, 21.007]]}, "notes_on_the_results": {"warnings": ["By PET-MAD's energies of known phases, these two would react, by 0.23 eV an atom. This is their contact before any new phase has grown."]}, "run_times": ["search of a film's placings with PET-MAD (128 atoms): 108 s on 16 vCPUs (AMD EPYC).", "r²SCAN+rVV10 relaxation of a slab, 5 runs (48 to 128 atoms): 38 to 583 s each on 16 vCPUs (Intel Xeon)."]}